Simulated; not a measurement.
{"property": "XPS core-level shifts at a defect", "host": "fluorite CaF₂", "formula": "CaF2", "space_group": "Fm-3m", "defect": "a vacancy of Ca next to an interstitial H", "symbol": "v_Ca–H_i(-1)", "charge": -1, "series": ["Core-level shifts of the host's atoms around an interstitial guest next to a vacancy of Ca in fluorite CaF₂"], "method": "Every value is calculated by DFT, and not measured, in the plane-wave PAW program VASP 6.6.1. The cell has 120 sites, on a lattice from r²SCAN in our DFT code, with one mean-value k-point, a cutoff of 410 eV and the PAW files Ca_sv, F and H. The start is the lowest state of this charge in an earlier search of many sites, shapes and spins, in r²SCAN and HSE06. Its relaxation is in the meta-GGA r²SCAN, as a closed shell. That state's bonds, charges and core levels are used to choose at most three atoms, within 5.5 Å of the defect. On that structure, r²SCAN, the screened hybrid HSE06 and the GGA PBEsol give each one's binding energy as the difference of two total energies (ΔSCF), without and with a whole core hole. Its electron leaves the cell, the valence electrons relax, and the atoms and the other core electrons are held. The hole has no spin, and there is no spin–orbit coupling. Such an energy holds a constant of the PAW file, so only its shift is given, from a reference in the same supercell. Our own code aligns each cell with the perfect one by its far atoms' core levels, and takes out the potential of a charged defect's images, as Kumagai and Oba's point charges (Phys. Rev. B 89, 195205) in the crystal's calculated static permittivity. Bader charges are from critic2, with the smooth valence density summed in the whole density's basins, so they can differ from all-electron ones. The warm-ups start from neutral atoms' density, which in a charged cell draws a harmless warning from VASP's mixer (BRMIX).", "definitions": "A positive shift is to a higher binding energy. It's that between two peaks of one sample, with one Fermi level, in the limit of few defects. A defect that moves the Fermi level also moves all the peaks together, which isn't counted. A charged defect's own potential is counted, with no screening by free carriers or by a nearby defect of the other sign. The initial-state part is from the Kohn–Sham core level in the ground state, and the screening part is the rest, which is negative where the electrons screen the hole better than at the reference. The final state is the one that an SCF with a closed shell reached, and there are no satellites, widths or intensities. Few atoms lie beside a dilute defect, so a shift doesn't show that its peak could be seen. A small v is a vacancy.", "lab_check": "This method missed its lab check, whose mark was a mean miss of 25%. On 36 shifts of a host's atom with one or two known bonds changed, r²SCAN's mean miss was 0.63 eV, or 56% of the measured shifts' mean size (59% in HSE06 and 52% in PBEsol). Of the 34 that were measured at 0.3 eV or more, it gave 33 the right sign and 1 almost no shift, but it gave the smaller shift of Si–H in silicon the wrong sign. All are lines of O, C, Si, Ge or As, so no metal's line was checked, and none was measured at a lone defect in a bulk crystal. They are of the same bond at a surface, at an interface or in a film, where its strain, screening and charge differ. Our shift was too large in 13 of the 14 where our defect was charged (mostly O–H), and too small in 15 of the 22 where it was neutral. On 6 shifts between two forms of a guest, mostly in heavily doped or implanted samples, r²SCAN's mean miss was 2.55 eV (89%), with every sign right. Most of that miss is from two shifts in SiO₂ between forms of opposite charge, which it made about 2.5 times too large.", "known_error": "In our tests in r²SCAN, a cell about twice as large moved 35 shifts at 16 charged defects by a mean 0.02 eV (1.5% of their mean size) and at most 0.08, and 12 shifts at 6 neutral ones by a mean 0.04 eV (6%) and at most 0.15, at a deep defect in silicon. A cutoff of 600 eV with harder PAW files for the light elements moved 20 shifts by a mean 0.01 eV (0.7%). Like atoms' core levels in the perfect cells differ by up to 0.04 eV, and mostly by under 0.01, so a shift of under 0.1 eV means little. Searching 61 defects again, with three times the random moves, found a lower state at 7 of their 183 stable charges (4%).", "notes": ["H has no core level."], "lines": [{"line": "F 1s", "atom": "F2", "which": "an F that is bonded to H, and is on or near a site of its own, 1.1 Å from the nearest part of the defect", "neighbours_in_r²SCAN": "1 H at 1.11 Å, 1 F at 2.26 Å and 3 Ca at 2.48 to 2.53 Å", "Bader_charge_in_r²SCAN_e": -0.81, "against": "the line of F in the perfect crystal", "shift_eV": {"r²SCAN": 1.19, "HSE06": 1.2, "PBEsol": 1.13}, "agreement_between_methods": "The three methods agree on the sign. They span 0.07 eV, or 6% of their mean size.", "parts_in_r²SCAN_eV": {"initial_state": 0.88, "screening": 0.31}, "alignment_and_images_included_in_r²SCAN_eV": -0.57, "reference_sites_in_r²SCAN": [{"neighbours": "4 Ca at 2.35 Å", "Bader_charge_e": -0.85}], "shift_in_r²SCAN_in_a_cell_of_240_sites_eV": 1.24}, {"line": "F 1s", "atom": "F5", "which": "of the F at and around the defect, the one with the largest initial-state shift, which is on or near a site of its own, 2.6 Å from the nearest part of the defect", "neighbours_in_r²SCAN": "3 Ca at 2.25 Å", "Bader_charge_in_r²SCAN_e": -0.83, "against": "the line of F in the perfect crystal", "shift_eV": {"r²SCAN": -1.26, "HSE06": -1.28, "PBEsol": -1.2}, "agreement_between_methods": "The three methods agree on the sign. They span 0.08 eV, or 6% of their mean size.", "parts_in_r²SCAN_eV": {"initial_state": -1.29, "screening": 0.03}, "alignment_and_images_included_in_r²SCAN_eV": -0.55, "reference_sites_in_r²SCAN": [{"neighbours": "4 Ca at 2.35 Å", "Bader_charge_e": -0.85}], "shift_in_r²SCAN_in_a_cell_of_240_sites_eV": -1.29}, {"line": "Ca 2p", "atom": "Ca17", "which": "of the Ca at and around the defect, the one with the largest initial-state shift, which is on or near a site of its own, 3.8 Å from the nearest part of the defect", "neighbours_in_r²SCAN": "8 F at 2.25 to 2.41 Å", "Bader_charge_in_r²SCAN_e": 1.69, "against": "the line of Ca in the perfect crystal", "shift_eV": {"r²SCAN": -0.7, "HSE06": -0.71, "PBEsol": -0.68}, "agreement_between_methods": "The three methods agree on the sign. They span 0.03 eV, or 4% of their mean size.", "parts_in_r²SCAN_eV": {"initial_state": -0.7, "screening": 0.0}, "alignment_and_images_included_in_r²SCAN_eV": -0.52, "reference_sites_in_r²SCAN": [{"neighbours": "8 F at 2.35 Å", "Bader_charge_e": 1.69}], "shift_in_r²SCAN_in_a_cell_of_240_sites_eV": -0.74}], "structure_in_r²SCAN": {"shape": "One H lies between the sites, with 2 F at 1.11 to 1.20 Å. An 8-fold site of Ca is empty, 1.56 Å from the H.", "largest_force_eV_per_Å": 0.03, "triplet_above_the_closed_shell_at_this_structure_and_k_point_eV": 8.13, "nearest_and_most_shifted_atoms": {"columns": "atom, x, y and z (Å from the defect's middle), Bader charge (e), and initial-state shift (eV; Ca 2p and F 1s) from its own site in the perfect crystal, or for one of the defect's own atoms from its reference", "rows": ["H1 -0.008 -0.551 -0.551 +0.75 –", "F2 -1.100 -0.705 -0.704 -0.81 +0.88", "F3 1.162 -0.750 -0.752 -0.81 +0.54", "Ca4 0.031 -2.268 -2.269 +1.68 -0.16", "F5 1.499 2.032 2.030 -0.83 -1.29", "F6 1.486 2.042 -0.941 -0.83 -1.16", "F7 1.487 -0.943 2.044 -0.83 -1.16", "F8 -1.485 2.039 2.040 -0.83 -1.28", "F9 -1.479 -0.941 2.049 -0.83 -1.15", "F10 -1.482 2.052 -0.941 -0.83 -1.15", "F11 -1.349 -0.833 -3.453 -0.85 -0.21", "F12 -1.350 -3.453 -0.834 -0.85 -0.21", "F13 1.372 -3.502 -0.835 -0.85 -0.21", "F14 1.373 -0.836 -3.504 -0.85 -0.21", "Ca15 -2.692 -2.152 0.615 +1.69 -0.39", "Ca16 -2.692 0.617 -2.152 +1.69 -0.39", "Ca17 0.013 3.228 3.227 +1.69 -0.70"]}, "primitive_cell_Å": ["2.7193 -2.7193 0.0000", "-2.7193 0.0000 -2.7193", "2.7193 2.7193 0.0000"], "supercell_matrix": [[-4, -3, -1], [-2, 2, 1], [-2, -3, -4]], "nearest_image_Å": 12.8}, "run_times": ["r²SCAN relaxation in VASP, with core levels and a triplet's single point (120 atoms): 758 s on 16 vCPUs (AMD EPYC).", "r²SCAN relaxation of the perfect cell in VASP, with core levels (120 atoms): 213 s on 16 vCPUs (AMD EPYC).", "r²SCAN single point in VASP, and its Bader charges in critic2, 2 runs (120 atoms): 201 to 225 s each on 16 vCPUs (AMD EPYC, Intel Xeon).", "r²SCAN single points without a core hole and with each, in VASP, from a semilocal warm-up, 3 runs (120 atoms): 444 to 694 s each on 16 vCPUs (AMD EPYC, Intel Xeon).", "HSE06 single point without a core hole, in VASP, from a semilocal warm-up, 2 runs (120 atoms): 981 to 1,098 s each on 16 vCPUs (AMD EPYC).", "HSE06 single point with a core hole, in VASP, from a semilocal warm-up, 5 runs (120 atoms): 547 to 900 s each on 16 vCPUs (AMD EPYC, Intel Xeon).", "PBEsol single points without a core hole and with each, in VASP, from a semilocal warm-up, 3 runs (120 atoms): 162 to 407 s each on 16 vCPUs (AMD EPYC, Intel Xeon).", "PBEsol single point without a core hole, in VASP, from a semilocal warm-up (120 atoms): 163 s on 16 vCPUs (AMD EPYC).", "r²SCAN relaxation in VASP, with core levels and a triplet's single point (240 atoms): 3,071 s on 32 vCPUs (AMD EPYC).", "r²SCAN relaxation of the perfect cell in VASP, with core levels (240 atoms): 487 s on 32 vCPUs (Intel Xeon).", "r²SCAN single points without a core hole and with each, in VASP, from a semilocal warm-up, 3 runs (240 atoms): 657 to 1,941 s each on 32 vCPUs (AMD EPYC)."]}